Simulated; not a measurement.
{"formula": "BaRhPt2Ga4", "space_group": "R-3m", "property": "electric field gradients and quadrupole couplings", "method": {"name": "r²SCAN", "program": "our DFT code", "known_error": "In our tests on 74 crystals, 83 quadrupole couplings of various elements lay typically 10% from the measured ones, and within 25% four times in five, though small ones can be far off."}, "notes": ["The gradients are for atoms at rest. Vzz is the tensor's principal value of largest size. A coupling is the size of eQVzz/h, for the isotope's tabulated quadrupole moment Q (Stone, IAEA, INDC(NDS)-0833, 2021). A site's number counts its element's sites in the structure's order. The gradients are calculated with harder PAW data than usual, which can change the gradients at elements other than Pt by about a tenth.", "Spin–orbit coupling is left out, which can move the gradients at and beside Pt. In our tests it moved some heavy elements' by next to nothing, and Bi's in Bi₂Se₃ by over half.", "The gradient at Pt is what is left of large parts that cancel. In our repeats of gradients over 0.3 × 10²¹ V/m² that passed our other checks, our DFT code's and VASP's sizes differed by over a quarter at 3 of 36 sites of Pd and 12 of 55 of Pt."], "caution": "Some of these results are doubtful; see the notes after them.", "values": {"sites": {"Ba": {"Vzz_1e21_V_per_m2": -2.12, "asymmetry": 0.0, "isotope": "137Ba", "quadrupole_coupling_size_MHz": 12.1, "highest_NQR_line_MHz": 6.06}, "Rh": {"Vzz_1e21_V_per_m2": null}, "Ga1": {"Vzz_1e21_V_per_m2": 6.58, "asymmetry": 0.0, "isotope": "69Ga", "quadrupole_coupling_size_MHz": 27.2, "highest_NQR_line_MHz": 13.6}, "Ga2": {"Vzz_1e21_V_per_m2": -2.94, "asymmetry": 0.0, "isotope": "69Ga", "quadrupole_coupling_size_MHz": 12.2, "highest_NQR_line_MHz": 6.09}}}, "structure": {"cell": {"a": 4.265, "c": 29.226}, "sites": [["Ba", "3a", 0, 0, 0], ["Rh", "3b", 0, 0, 0.5], ["Pt", "6c", 0, 0, 0.2264], ["Ga", "6c", 0, 0, 0.135], ["Ga", "6c", 0, 0, 0.4105]], "relaxed_in": "r²SCAN", "starting_structure": "a calculated one from the Alexandria database"}, "ground_state": {"method": "r²SCAN", "program": "our DFT code", "energy_above_hull_meV_per_atom": 82, "magnetic_order": "none"}, "notes_on_the_results": {"notes": ["In 10²¹ V/m², Vzz comes out as −0.53 (asymmetry 0.00) at Rh. That isn't given as a value, since it changes much with the k-points.", "At Pt, a coarser mesh of k-points changes the gradient by 8%.", "By Löwdin's projections, Pt's d orbitals hold 8.99 electrons, and dxy + dx²−y² − (dxz + dyz)/2 − dz² is −0.07, with z along the axis of Vzz. These counts move charge from anions to cations, so they compare only between sites with like neighbours, and to about 0.03 electron. A positive imbalance makes Vzz more positive, but uneven p orbitals, which aren't counted, often outweigh it.", "At Ba, Ga1 and Ga2, a coarser mesh of k-points may change the gradient by up to a quarter, or by 0.04 × 10²¹ V/m² where it is small."]}, "run_times": {"this_property": ["Our DFT code, r²SCAN single point with electric field gradients, 2 runs (8 atoms, 800 eV cutoff): 44 s (1,350 k-points) and 64 s (3,267 k-points) on 16 vCPUs (AMD EPYC).", "Our DFT code, r²SCAN single point (8 atoms, 722 k-points): 17 s on 4 vCPUs (AMD EPYC).", "Together these used 30 vCPU-minutes."]}}